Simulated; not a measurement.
{"formula": "Co2SbAs", "space_group": "Pmma", "property": "Mössbauer parameters", "of": {"nucleus": "121Sb"}, "method": {"name": "r²SCAN", "program": "dft", "known_error": "In our tests its isomer shifts missed 16 measured ones by 0.5 mm/s on average, and its quadrupole couplings missed 83 measured ones of various elements, three of them Sb's, by 10% in the median."}, "notes": ["The parameters are for atoms at rest. Velocities are for the γ ray of 37.13 keV. The coupling is eQVzz, for the ground level's tabulated quadrupole moment Q of −543 mb (Stone, IAEA, INDC(NDS)-0833, 2021).", "The hyperfine field rests on the calculated magnetic order, leaves out its orbital and dipolar parts, and isn't given as a value. At Sb in Pd₂MnSb it was 15% too large (Phys. Rev. C 13, OSTI 7362589).", "The isomer shift is against InSb, from the density at the nucleus by a straight line that is fitted to the measured shifts of 16 sites. In our tests that line put InSb itself at +0.47 mm/s, and not at zero. How well it ranks similar crystals hasn't been tested.", "Spin–orbit coupling is left out, which can move the gradients at and beside Sb. In our tests it moved some heavy elements' by next to nothing, and Bi's in Bi₂Se₃ by over half.", "The gradients are those of the magnetic state, whose order, uneven filling of the orbitals or slight distortion can give a site a gradient or an asymmetry that the structure's symmetry forbids.", "The remaining notes are on the crystal's structure and ground state.", "r²SCAN puts the magnetic metals Cr, Fe and Co too low in energy beside many of their compounds, so one that has been made can seem unstable, most of all where that element is among its competing phases.", "r²SCAN can give a metal moments that are too large, or that the real one lacks, and can choose the wrong order."], "caution": "The crystal's structure or ground state is in some doubt; see the notes after the results.", "structure": {"cell": {"a": 5.076, "b": 3.748, "c": 6.452}, "sites": [["Co", "2a", 0, 0, 0], ["Co", "2d", 0, 0.5, 0.5], ["Sb", "2e", 0.25, 0, 0.3349], ["As", "2f", 0.25, 0.5, 0.8292]], "relaxed_in": "r²SCAN", "starting_structure": "a calculated one from the Open Quantum Materials Database"}, "values": {"sites": {"Sb": {"isomer_shift_mm_per_s": 1.33, "quadrupole_coupling_mm_per_s": -5.37, "Vzz_1e21_V_per_m2": 12.3, "asymmetry": 0.13, "Vzz_axis": "along a", "contact_hyperfine_field_T": null}}}, "ground_state": {"method": "r²SCAN", "program": "dft", "energy_above_hull_meV_per_atom": 126, "magnetic_order": "antiferromagnetic", "kind_of_order_is_decided_in_this_method": false}, "notes_on_the_results": {"notes": ["At Sb the calculation gives a contact hyperfine field of zero.", "By Löwdin's projections, Sb's valence shell holds 1.62 s and 3.40 p electrons, of which the p orbital along the axis of Vzz holds 1.08 electrons, and the two across it 1.16 each on average. These counts move charge from anions to cations, so they compare only between sites with like neighbours, and to about 0.03 electron. In our tests an imbalance of under 0.2 electron followed the gradient poorly. In a few test crystals an s electron was worth about −19 mm/s of shift, and a p electron +1.", "The remaining notes are on the crystal's structure and ground state.", "Another structure of this formula, one from OQMD in space group Pmmn, lies 61 meV per atom below the crystal.", "The magnetic order is undecided, since the lowest states are too close to rank with confidence."]}, "run_times": {"this_property": ["r²SCAN single point with electric field gradients, 2 runs (16 atoms, spin-polarised): 36 s (360 k-points) and 76 s (864 k-points) on 16 vCPUs (Intel Xeon).", "r²SCAN single point (16 atoms, 384 k-points, spin-polarised): 46 s on 16 vCPUs (Intel Xeon).", "Together these used 42 vCPU-minutes."]}}